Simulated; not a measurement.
{"formula": "C11H14CuN4O7", "space_group": "P-1", "property": "magnetic ground state among collinear orders", "method": {"name": "r²SCAN+rVV10", "program": "dft", "known_error": "On insulators without a U in our tests, it told rightly whether a magnet has a net moment or is an antiferromagnet in 124 of 135, missed measured ordered moments by 0.4 μB on average, and gave an order to 9 of 22 that really have none. Its competing phases and elements may have used any of our builds. Put on one zero, their energies agreed within 0.13 meV per atom in nine of ten, but about one magnetic run in fifty ended in another state."}, "notes": ["The moments are spins alone, and a site's is that within a sphere whose radius is about 0.4 of its atom's shortest bond.", "A label such as O3 counts that element's sites, in the structure's order.", "r²SCAN binds monovalent Cu in oxides too weakly against divalent Cu and the metal, by about 0.1 eV for each Cu atom in our test against measurement. So it makes Cu₂O unstable against CuO and Cu, though the real one is stable.", "Without a U, the gap in r²SCAN+rVV10 of a compound with moments on an open d shell can be several times too narrow."], "caution": "Some of these results are doubtful; see the notes after them.", "structure": {"cell": {"a": 7.403, "b": 9.576, "c": 11.001, "alpha": 108.44, "beta": 96.93, "gamma": 113.45}, "sites": [["Cu", "2i", 0.0293, 0.2565, 0.0406], ["C", "2i", 0.0578, 0.2817, 0.3034], ["C", "2i", 0.093, 0.6577, 0.7281], ["C", "2i", 0.1492, 0.1769, 0.8059], ["C", "2i", 0.2081, 0.6099, 0.6494], ["C", "2i", 0.2286, 0.6203, 0.0392], ["C", "2i", 0.2371, 0.6086, 0.9007], ["C", "2i", 0.2423, 0.1222, 0.7137], ["C", "2i", 0.2832, 0.0877, 0.9485], ["C", "2i", 0.3415, 0.5599, 0.7011], ["C", "2i", 0.3561, 0.5574, 0.8278], ["C", "2i", 0.3663, 0.057, 0.7503], ["O", "2i", 0.0989, 0.2718, 0.4117], ["O", "2i", 0.1279, 0.8155, 0.4176], ["O", "2i", 0.1246, 0.6915, 0.089], ["O", "2i", 0.1347, 0.2387, 0.2079], ["O", "2i", 0.3155, 0.5609, 0.0958], ["O", "2i", 0.3317, 0.6336, 0.3668], ["O", "2i", 0.3523, 0.1207, 0.4193], ["N", "2i", 0.1127, 0.6572, 0.8496], ["N", "2i", 0.1699, 0.1635, 0.9242], ["N", "2i", 0.2877, 0.0505, 0.0565], ["N", "2i", 0.3867, 0.0397, 0.8658], ["H", "2i", 0.0532, 0.2319, 0.785], ["H", "2i", 0.056, 0.7845, 0.4807], ["H", "2i", 0.194, 0.7434, 0.3931], ["H", "2i", 0.196, 0.6124, 0.5512], ["H", "2i", 0.2209, 0.133, 0.6188], ["H", "2i", 0.244, 0.1098, 0.1326], ["H", "2i", 0.258, 0.1661, 0.4061], ["H", "2i", 0.2686, 0.0115, 0.4201], ["H", "2i", 0.345, 0.6206, 0.2771], ["H", "2i", 0.4004, 0.0196, 0.082], ["H", "2i", 0.435, 0.5229, 0.6427], ["H", "2i", 0.4587, 0.5191, 0.8704], ["H", "2i", 0.4519, 0.0159, 0.6863], ["H", "2i", 0.4601, 0.7253, 0.4334]], "relaxed_in": "r²SCAN+rVV10", "starting_structure": "a measured one from the Crystallography Open Database"}, "values": {"magnetic_order": "antiferromagnetic", "kind_of_order_is_decided_in_this_method": false, "net_moment_μB_per_formula_unit": 0.0, "site_moments_μB": {"Cu": [0.64, -0.64], "O3": [0.06, -0.06], "O4": [0.06, -0.06], "N1": [0.06, -0.06], "N2": [0.03, -0.03]}, "list_of_orders": [{"order": "spins opposed in none of the Cu–Cu pairs at 4.53 Å, all at 5.19 Å, all at 7.03 Å and all at 9.85 Å", "energy_meV_per_magnetic_atom": -0.2}, {"order": "spins opposed in none of the Cu–Cu pairs at 4.53 Å, all at 5.19 Å, all at 7.03 Å and none at 9.85 Å", "energy_meV_per_magnetic_atom": -0.2}, {"order": "spins opposed in all of the Cu–Cu pairs at 4.53 Å, all at 5.19 Å, all at 7.03 Å and none at 9.85 Å", "energy_meV_per_magnetic_atom": -0.2}, {"order": "the ground state's order (spins opposed in all of the Cu–Cu pairs at 4.53 Å, all at 5.19 Å, all at 7.03 Å and all at 9.85 Å)", "energy_meV_per_magnetic_atom": -0.1}, {"order": "parallel spins", "energy_meV_per_magnetic_atom": 0}]}, "ground_state": {"method": "r²SCAN+rVV10", "program": "dft", "energy_above_hull_meV_per_atom": 161}, "notes_on_the_results": {"notes": ["By their coarse meshes of k-points, the list's energies can be several meV off.", "The lowest orders that were compared lie within 1 meV per magnetic atom of each other, so in this method the crystal would order only below about 10 K, if at all, unless other pairs of spins couple more strongly.", "Its volume ends 8% smaller than in the measured structure from which it began. The calculation leaves out thermal and zero-point expansion.", "The magnetic order is undecided, since the lowest states are too close to rank with confidence. One of them has a net moment of 1.0 μB per formula unit, and the values are for another. Spins are opposed in all of the Cu–Cu pairs at 4.53 Å and in all at 5.19 Å. The spins form alternating (010) layers, 3.9 to 4.1 Å apart.", "This is the lowest state found from 17 collinear starts. The list's distances and energies, per Cu, are from rougher runs with fewer k-points, on the structure relaxed from parallel spins. With the full k-points, and relaxed only where that promised a gain, this state lies 0.1 meV per Cu below parallel spins. Relaxing this order promised next to no gain, so its structure is the one to which the parallel start relaxed. The list leaves out further states, from −0.1 up."]}}